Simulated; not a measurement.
{"formula": "RbNa2AcCl6", "space_group": "R3", "property": "relaxed structure and formation energy", "method": {"name": "r²SCAN+rVV10", "program": "dft", "known_error": "On compounds with a large volume per atom in our tests, it missed measured formation enthalpies by 0.06 eV per atom and volumes by 1.7% on average."}, "notes": ["The values with spin–orbit coupling rest on a further run, with no atom moved. All the others leave it out.", "The hull is built from a list of measured and predicted phases of these elements, in the same method. Most of those were relaxed by a learned potential and then loosely by DFT, which in a few left the potential's cell as it was.", "A label such as Na1 counts that element's sites, in the structure's order.", "The formation energy is relative to bcc Rb, bcc Na, fcc Ac and Cl₂ molecules.", "Our list of phases has no other structure of this formula, so none was compared.", "Actinium has no stable isotope, so this crystal is radioactive.", "The gap of a halide in r²SCAN+rVV10 is typically 25 to 35% too narrow, by our tests."], "values": {"formation_energy_eV_per_atom": -2.438, "energy_above_hull_meV_per_atom": 88, "cohesive_energy_eV_per_atom": 3.92, "band_gap_eV": 5.71, "gap_is_direct": false, "least_direct_gap_eV": 5.76, "density_g_per_cm3": 3.22, "volume_Å3_per_atom": 29.42, "magnetic_order": "none", "formation_energy_with_spin_orbit_eV_per_atom": -2.436, "band_gap_with_spin_orbit_eV": 5.7, "least_direct_gap_with_spin_orbit_eV": 5.7, "dimensions_of_bonding": 3, "is_polar": true, "nearest_neighbours_Å": {"Na–Cl": 2.72, "Ac–Cl": 2.9, "Rb–Cl": 3.18}, "neighbours": {"Rb": "6 Cl (3 at 3.18 and 3 at 3.39 Å)", "Na1": "6 Cl (3 at 2.72 and 3 at 2.81 Å) [NaCl₆ octahedron, angles 82 to 95°]", "Na2": "6 Cl (3 at 2.74 and 3 at 2.81 Å) [NaCl₆ octahedron, angles 80 to 98°]", "Ac": "6 Cl at 2.90 Å [AcCl₆ octahedron, angles 77 to 107°]", "Cl1": "2 Na at 2.74 and 2.81 Å, 1 Ac at 2.90 Å and 1 Rb at 3.39 Å", "Cl2": "2 Na at 2.72 and 2.81 Å, 1 Ac at 2.90 Å and 1 Rb at 3.18 Å"}, "shortest_distances_of_other_pairs_Å": {"Na–Ac": 3.9}, "lowest_mixture_of_other_formulas": [{"formula": "RbAcCl4", "space_group": "Pnma", "share_of_atoms": 0.6, "formation_energy_eV_per_atom": -2.777, "structure_is_by_analogy": true}, {"formula": "NaCl", "space_group": "Fm-3m", "share_of_atoms": 0.4, "formation_energy_eV_per_atom": -2.147, "structure_is_from": "the Materials Project"}], "energy_above_that_mixture_meV_per_atom": 88}, "structure": {"cell": {"a": 7.338, "c": 18.928}, "sites": [["Rb", "3a", 0, 0, 0], ["Na", "3a", 0, 0, 0.2187], ["Na", "3a", 0, 0, 0.7277], ["Ac", "3a", 0, 0, 0.5219], ["Cl", "9b", 0.0381, 0.3417, 0.7991], ["Cl", "9b", 0.097, 0.7466, 0.295]], "relaxed_in": "r²SCAN+rVV10", "before_relaxation": {"source": "a calculated one from the Alexandria database", "space_group": "R3", "cell": {"a": 7.462, "c": 20.042}, "sites": [["Rb", "3a", 0, 0, 0], ["Na", "3a", 0, 0, 0.2084], ["Na", "3a", 0, 0, 0.719], ["Ac", "3a", 0, 0, 0.5165], ["Cl", "9b", 0.0228, 0.3426, 0.7888], ["Cl", "9b", 0.0908, 0.7361, 0.2826]]}}, "notes_on_the_results": {"notes": ["DFT reaches this structure both by itself and after a learned potential has taken the relaxation's first steps. No distortion of lower symmetry was looked for, except any that an order of spins or orbitals brings, so the crystal may be unstable against one.", "Through its 6 Cl, Na1 shares edges with 3 Ac, and corners with 6 Na (Na–Cl–Na 138 to 154°). Through its 6 Cl, Na2 shares a face with 1 Ac, and corners with 6 Na (Na–Cl–Na 138 to 154°) and 3 Ac. Through its 6 Cl, Ac shares a face with 1 Na, edges with 3 Na, and corners with 3 Na. That count leaves out Rb.", "No moments survive from a start with parallel spins.", "The band gap is indirect, from the zone-boundary point k = (0, 0.5, 1) to Γ. The least direct gap lies at Γ. Here k is in the reciprocal axes of the conventional cell."]}, "run_times": {"relaxation_and_ground_state": ["The learned potential PET-MAD, first guess at the structure, which DFT may not use (10 atoms): 10 s on 4 vCPUs (AMD EPYC).", "r²SCAN+rVV10 single point, 4 runs (10 atoms): from 23 s (3×3×3 k-mesh) to 93 s (3×3×3 k-mesh, spin-polarised) on 4 vCPUs (Intel Xeon), summing to 4.5 min.", "r²SCAN+rVV10 relaxation, 2 runs (10 atoms): 2.5 min (3×3×3 k-mesh, 5 steps) and 2.9 min (25 k-points, 6 steps) on 4 vCPUs (Intel Xeon).", "r²SCAN+rVV10 single point with band energies, 2 runs (10 atoms, 3×3×3 k-mesh): 48 s (bands at 10 k-points) and 67 s (bands at 41 k-points) on 4 vCPUs (Intel Xeon).", "r²SCAN+rVV10+SOC single point with band energies (10 atoms, 3×3×3 k-mesh, bands at 9 k-points): 48 s on 16 vCPUs (Intel Xeon).", "Together these used 61 vCPU-minutes."]}}